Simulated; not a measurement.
{"formula": "ScI4", "space_group": "P-1", "property": "orbital make-up of the electronic states", "method": {"name": "r²SCAN+rVV10, with Löwdin's projections of the states", "program": "our DFT code", "known_error": "In our tests on 61 crystals, our DFT code and VASP agreed within 0.05 eV on a centre and 1 point on a share nine times in ten, but another choice of orbitals often changes a share by 10 to 60% of itself, and typically moves a centre by 0.1 eV, or by 0.3 for an early metal's d and 0.7 for a metal's p."}, "notes": ["Our DFT code projects the states on free atoms' orbitals, made orthogonal by Löwdin's method, and our own script averages over energy, so counts and shares are approximate.", "A shell's centre is the mean energy of the middle 80% of its filled states, over all its element's atoms, and its marks are the means around their 10% and 90% points. Its count includes its share of the bonds, so a formally empty shell has one too.", "Energies are from the valence-band top, and states are counted down to −17 eV. A shell may have gaps between its marks, so its centre is a mean and needn't be a level. Weight in a distant band can pull a mark far out, and the centre too.", "The shares of the highest filled and the lowest empty state are means over any states that are degenerate with them. Those within 0.3 eV can differ, since a flatter band nearby can outweigh that state.", "The rest of the states lies in shells that aren't named, such as most elements' outer s, or in no orbital, as between the atoms. Most metals' empty p shells aren't projected on, so their neighbours' counts and shares take in part of that weight.", "The d shell of Sc is wide enough to take in part of the neighbours' states, so its weight in the filled states can be too high.", "These states are calculated without spin–orbit coupling, which would split I 5p.", "The remaining notes are on the crystal's structure and ground state.", "The gap of a halide in r²SCAN+rVV10 is typically 25 to 35% too narrow, by our tests."], "caution": "The crystal's structure or ground state is in some doubt; see the notes after the results.", "structure": {"cell": {"a": 7.341, "b": 8.028, "c": 7.576, "alpha": 73.85, "beta": 90.61, "gamma": 84.92}, "sites": [["Sc", "2i", 0.2581, 0.3932, 0.0994], ["I", "2i", 0.0471, 0.7074, 0.0885], ["I", "2i", 0.1742, 0.1933, 0.4454], ["I", "2i", 0.4175, 0.031, 0.1599], ["I", "2i", 0.4207, 0.5043, 0.7487]], "relaxed_in": "r²SCAN+rVV10", "starting_structure": "a calculated one from the Alexandria database"}, "values": {"filled_shells": {"Sc 3d": {"electrons_per_atom": 1.7, "centre_eV": null, "lower_mark_eV": null, "upper_mark_eV": -0.8}, "I 5p": {"electrons_per_atom": 5.2, "centre_eV": -1.69, "lower_mark_eV": -3.4, "upper_mark_eV": -0.4}}, "shares_within_0.3_eV_of_the_valence_band_top_percent": {"I 5p": 96, "Sc 3d": 3, "the rest": 1}, "shares_within_0.3_eV_of_the_conduction_band_bottom_percent": {"I 5p": 92, "Sc 3d": 5, "the rest": 3}, "shares_of_the_highest_filled_state_percent": {"I 5p": 97, "Sc 3d": 2, "the rest": 1}, "shares_of_the_lowest_empty_state_percent": {"I 5p": 89, "Sc 3d": 7, "the rest": 4}}, "ground_state": {"method": "r²SCAN+rVV10", "program": "our DFT code", "energy_above_hull_meV_per_atom": 57, "magnetic_order": "none"}, "notes_on_the_results": {"notes": ["Part of Sc 3d lies far down, among the s bands, which pull its lower mark down to −7.1 eV, and can pull its centre too, which comes out at −1.95 eV, so neither is given as a value.", "The remaining notes are on the crystal's structure and ground state.", "The crystal's relaxation moved far from the starting structure."]}, "run_times": {"this_property": ["Our DFT code, r²SCAN+rVV10 single point with density of states (10 atoms, 4×4×4 k-mesh, 8×8×8 k-mesh for the density of states): 84 s on 16 vCPUs (Intel Xeon)."]}}